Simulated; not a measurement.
{"formula": "Ti5Ir6Cu", "space_group": "Immm", "property": "Mössbauer parameters", "of": {"nucleus": "193Ir"}, "method": {"name": "r²SCAN", "program": "dft", "known_error": "These runs use's own PAW data, which differ from the ground state's."}, "notes": ["Spin–orbit coupling is left out, which can move the gradients at and beside Ir. In our tests it moved some heavy elements' by next to nothing, and Bi's in Bi₂Se₃ by over half."], "structure": {"cell": {"a": 4.135, "b": 6.846, "c": 12.363}, "sites": [["Ti", "2a", 0, 0, 0], ["Ti", "4i", 0, 0, 0.3521], ["Ti", "4j", 0.5, 0, 0.1769], ["Ir", "4h", 0, 0.2701, 0.5], ["Ir", "8l", 0, 0.2391, 0.1685], ["Cu", "2d", 0.5, 0, 0.5]], "relaxed_in": "r²SCAN", "starting_structure": "a calculated one from the Alexandria database"}, "values": {"sites": {"Ir1": {"isomer_shift_mm_per_s": 1.12, "quadrupole_splitting_mm_per_s": 1.29, "Vzz_1e21_V_per_m2": 8.35, "asymmetry": 0.07, "Vzz_axis": "along b"}, "Ir2": {"isomer_shift_mm_per_s": 1.14, "quadrupole_splitting_mm_per_s": 1.9, "Vzz_1e21_V_per_m2": 12.3, "asymmetry": 0.07, "Vzz_axis": "at 39° to its shortest bond (to Ti)"}}, "mean_isomer_shift_mm_per_s": 1.13}, "ground_state": {"method": "r²SCAN", "program": "dft", "energy_above_hull_meV_per_atom": 19, "magnetic_order": "none"}, "notes_on_the_results": {"notes": ["The parameters are for atoms at rest. Velocities are for the γ ray of 73 keV. The splitting has the sign of eQVzz, for the ground level's tabulated quadrupole moment Q of +751 mb (Stone, IAEA, INDC(NDS)-0833, 2021). A site's number counts its element's sites in the structure's order.", "By Löwdin's projections in the DFT code, Ir1's d orbitals hold 8.03 electrons, and dxy + dx²−y² − (dxz + dyz)/2 − dz² is −0.10, with z along the axis of Vzz; Ir2's d orbitals hold 8.01 electrons, and dxy + dx²−y² − (dxz + dyz)/2 − dz² is −0.08, with z along the axis of Vzz. These counts move charge from anions to cations, so they compare only between sites with like neighbours, and to about 0.03 electron. A positive imbalance makes Vzz more positive, but uneven p orbitals, which aren't counted, often outweigh it.", "The isomer shift is against Ir metal, from the density at the nucleus by a straight line that is fitted to the measured shifts of 7 sites. So few sites make the known error itself unsure, and five of them are complex ions, which we calculated in salts of our own choice."]}, "run_times": {"this_property": ["r²SCAN single point with electric field gradients (12 atoms, 1,080 k-points): 2.5 min on 4 vCPUs (Intel Xeon).", "r²SCAN single point with electric field gradients on a coarser k-mesh as a check (12 atoms, 480 k-points): 55 s on 4 vCPUs (Intel Xeon).", "r²SCAN single point (12 atoms, 480 k-points): 96 s on 4 vCPUs (Intel Xeon).", "Together these used 20 vCPU-minutes."]}}